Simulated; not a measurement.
{"title": "H₂O breaking the Si–Si back bond of (*Si)₂Si(OH)₂, on Si(111), with one H on each top Si atom (after 1 H₂O)", "sort": "cleavage of a back bond", "process": "chemical etching, by neutral molecules or atoms in a vacuum, with no ions, light or solvent", "equation": "(*Si)₂Si(OH)₂ + H₂O(g) → (*Si)Si(OH)₃ + *SiH", "notation": "A star marks an atom that is bound to the rest of the solid, a dot a dangling bond, and (g) one molecule or atom in the gas.", "surface": "Si(111), with one H on each top Si atom. On the reacting Si atom, OH took the place of H. The surface had already been through (*Si)₃Si(OH) + H₂O(g) → (*Si)₂Si(OH)₂ + *SiH. Each earlier step gave the lowest such product that a search found, whatever its barrier.", "molecules": ["H₂O, water"], "series": [{"series": "A molecule breaks one of a surface atom's bonds (the proton's relay: none; the surface: Si(111), with one H on each top Si atom; the site: 1; the bond: to *Si (a back bond); the atom's end groups: (OH)₂; the atom's bonds to the solid: 2; the earlier steps: 1 × H₂O)", "what_changes": "the etchant", "here": "H₂O"}, {"series": "A molecule breaks one of a surface atom's bonds (the etchant: H₂O; the surface: Si(111), with one H on each top Si atom; the site: 1; the bond: to *Si (a back bond); the atom's end groups: (OH)₂; the atom's bonds to the solid: 2; the earlier steps: 1 × H₂O)", "what_changes": "the proton's relay", "here": "none"}, {"series": "A molecule breaks one of a surface atom's bonds (the etchant: H₂O; the proton's relay: none; the atom's end groups: (OH)₂; the atom's bonds to the solid: 2; the earlier steps: 1 × H₂O; the kind of bond: one to the solid)", "what_changes": "the surface and its site, and where an atom has unlike bonds the one that breaks", "here": "Si(111), with one H on each top Si atom; site 1; (*Si)₂Si(OH)₂; bond to *Si (a back bond)"}, {"series": "A molecule breaks one of a surface atom's bonds (the etchant: H₂O; the proton's relay: none; the surface: Si(111), with one H on each top Si atom; the site: 1; the atom's end groups at first: (OH); the kind of bond: one to the solid; the earlier steps' gas: H₂O)", "what_changes": "the number of earlier steps on that atom", "here": "1, (*Si)₂Si(OH)₂, bond to *Si (a back bond)"}], "method": {"slab": "The slab was cut from the bulk crystal, with 3 bilayers and an H-capped back. The lowest bilayer and its H are held. For this record DFT relaxed all but the 27 held atoms of the slab's 76 (Si₅₄H₂₀O₂), in a periodic cell of 11.53 by 11.53 Å at 120° (1.15 nm²) that is 27.5 Å high. The cell's sides and the held atoms' places were set beforehand, with our DFT code, another plane-wave PAW code.", "dft": "Plane-wave PAW DFT in VASP 6.6.1, with a cutoff of 500 eV, a 2×2 mesh of k-points shifted from Γ by 0.5 and 0.5 of a step, Gaussian smearing of 0.01 eV and a dipole correction. Each gas is one molecule in a box, at the same cutoff. The PAW datasets are VASP's H_GW, O_GW_new and Si, whose projectors are applied in real space on slabs. Structures were converged on r²SCAN+rVV10's own forces, to 0.03 eV/Å unless a doubt says otherwise, by our optimiser, in which a learned potential only chooses the next point. Each energy is then a single point from a fresh start, with its total moment held at a whole number. Where a closed shell on a slab had orbitals that polarise easily, or a narrow gap, a start with opposed moments was tried too, and a triplet if that won, if the gap was narrow or, in r²SCAN+rVV10, if one atom had filled and empty levels close together. A molecule with a small gap was tried at other total moments. Other methods began from r²SCAN+rVV10's moments, and on a slab kept an open shell's total. The lowest state is given, and that search can miss a lower one. The values in HSE06-D3(BJ), rev-vdW-DF2 and RPBE are such single points on r²SCAN+rVV10's structures, and not those methods' own minima or saddles. RPBE has no dispersion term, so can put a state that dispersion binds, as it does a large adsorbed molecule, far too high. Short launches in RPBE start each run, seed its spins, and print the charges of r²SCAN+rVV10's orbitals, which they then hold still. Their energies and forces, of which VASP can warn, aren't used. HSE06's exact exchange is on VASP's coarser grid (PRECFOCK = Fast), which by an estimate puts about 1% of such cases off by 0.02 to 0.05 eV, or over 10% of a small value.", "search": "Paths were searched with the potential PET-MAD (PET-MAD-S 1.6, learned from r²SCAN without spin), with D3(BJ) added. From 2 choices of reacting atoms it relaxed 112 poses with the bonds half made, tried to climb from 16 of them to saddles, and drove the bonds from 10 other starts, and found 26 paths, repeats included. 5 of the lowest paths were then tried in DFT. The record gives one that runs downhill from the gas if there is one, and otherwise the lowest, preferring those without side reactions. Each saddle has a negative curvature in DFT, and was followed down on both sides. A lower path, or another reaction altogether, may exist. Any barrier between the gas and the path's start wasn't searched for in DFT. Beside those counts, a second search from 32 new starts, with another learned potential, offered DFT two further paths. The lowest product was also sought by a second search, from new starts.", "clusters": "A value “on a cluster” is the slab's in HSE06-D3(BJ), plus the named method's less HSE06-D3(BJ)'s on H16O3Si6, which is cut from each structure around the reacting atoms, with H on its 10 cut bonds. A gas is its own cluster. Those runs are PySCF's, all-electron and scalar-relativistic (X2C), with density fitting and no counterpoise correction. The functionals are in x2c-TZVPPall with added diffuse functions, and the VV10 and rVV10 terms are evaluated on densities that were converged without them. CCSD(T) is on restricted Hartree–Fock orbitals in x2c-TZVPPall, with a frozen core, and without the empty natural orbitals that MP2 and HSE06 hardly fill. MP2 adds those orbitals and the step to x2c-QZVPPall with diffuse functions, without extrapolating. Whatever the cluster leaves out, such as most of a molecule's binding by dispersion, stays the hybrid's. As a test of the cut, the change from r²SCAN+rVV10 to HSE06-D3(BJ) in the barrier differs by 0.06 eV between cluster and slab, or 4% of that value. In six steps of deposition, ωB97M-V's values on a cluster lay a mean 0.07 eV (6%) from its values on the whole slab in our DFT code, mostly binding more, and 0.19 eV (25%) for one adsorption.", "zero_point_terms": "They are harmonic, from the vibrations of 15 atoms at and around the reacting bonds, with all the others held. DFT's are from central differences of 0.03 Å, which soften the turning of an X–H, so that a free H₂'s or HF's reads up to about 200i cm⁻¹. "}, "known_errors": ["Where 17 saddles from the same search were set against experiments, mostly for small molecules on silicon and metals, r²SCAN+rVV10's energy from the gas was off by 0.38 eV on average (70% of their mean size), and too low in 16. Against seven measured activation energies of eliminations from silanes, halodisilanes and germanes in the gas, r²SCAN+rVV10 with zero-point terms was off by 0.18 eV on average (8%), and missed our mark on the changes between like reactions (0.28 eV off, or about 100% of their mean size). On those molecules ωB97M-V (7%) and CCSD(T) (5%) met our marks. The highest step of one atom's removal didn't predict the measured activation energies of eight whole etches of Si and SiO₂, and missed our mark. Three of those, all by halogens or their atoms, had a stage for which no path to a stable product was found, and the other five were off by 0.8 eV on average (about 80%). These checks, and any counts of repeated searches, are from calculations in our DFT code, another code. The quickest 26 of 28 steps that were searched afresh in both codes had the same sort of outcome, though in one a search found only a part of the path. Their r²SCAN+rVV10 barriers and other energies differed by a mean 0.018 eV (under 2%), and by at most 0.05 eV but for two reaction energies (0.13 and 0.28 eV), whose searches probably found different products. The other 2 weren't compared.", "In a random 44 steps with a whole barrier, a harder search from another seed moved that by a mean 0.04 eV (3%), and lowered no highest saddle by over 0.05 eV, but in two it found only a barrier 0.3 or 0.5 eV (5 or 48%) higher. Of eight with a partial or stray path, it lowered one by 1.05 eV (75% of those barriers' mean). Of 11 with no barrier, it gave a saddle in one. ", "Energies are electronic ones, extrapolated to no smearing, with no zero-point, thermal or entropy terms and no spin–orbit coupling. They hold for this slab and coverage, and the slab's size wasn't varied for this case.", "A surface that earlier steps prepared may not be in its lowest form. "], "reacting_bonds": {"mechanism_searched": "The reacting Si atom gains OH, and the Si atom from which it parts gains H.", "site_and_mechanism": "directly", "bonds_to_form": ["Si46–O77", "Si45–H78"], "bonds_to_break": ["O77–H78", "Si46–Si45"]}, "outcome": "One saddle was found on the path.", "values": [{"quantity": "barrier", "definition": "The energy of the saddle less that of the adsorbed complex. The path itself starts 0.10 eV above the latter, and no barrier between those two was calculated.", "eV": {"r²SCAN+rVV10": 1.32, "CCSD(T) on a cluster": 1.46, "HSE06-D3(BJ)": 1.32, "rev-vdW-DF2": 1.34, "RPBE": 1.57, "ωB97M-V on a cluster": 1.33}, "agreement": "The slab's 3 methods with dispersion span 0.02 eV, or 2% of r²SCAN+rVV10's value.", "zero_point_term_to_add_eV": {"r²SCAN+rVV10": -0.05}}, {"quantity": "saddle's energy from the gas", "definition": "The energy of the saddle less that of the reactants apart. It's negative where the saddle lies below the gas's level.", "eV": {"r²SCAN+rVV10": 0.83, "CCSD(T) on a cluster": 1.04, "HSE06-D3(BJ)": 0.87, "rev-vdW-DF2": 0.87, "RPBE": 1.34, "ωB97M-V on a cluster": 0.9}, "agreement": "The slab's 3 methods with dispersion agree on the sign, and span 0.04 eV, or 5% of r²SCAN+rVV10's value. RPBE, without dispersion, has the same sign as r²SCAN+rVV10.", "zero_point_term_to_add_eV": {"r²SCAN+rVV10": 0.05}}, {"quantity": "reverse barrier", "definition": "The energy of the saddle less that of the path's end.", "eV": {"r²SCAN+rVV10": 1.57, "CCSD(T) on a cluster": 1.76, "HSE06-D3(BJ)": 1.44, "rev-vdW-DF2": 1.48, "RPBE": 1.53, "ωB97M-V on a cluster": 1.7}, "agreement": "The slab's 3 methods with dispersion span 0.13 eV, or 8% of r²SCAN+rVV10's value.", "zero_point_term_to_add_eV": {"r²SCAN+rVV10": 0.04}}, {"quantity": "adsorption energy", "definition": "The energy of the adsorbed complex less that of the reactants apart. It's negative where the gas binds, before it reacts. Only places near the reacting sites were searched.", "eV": {"r²SCAN+rVV10": -0.48, "CCSD(T) on a cluster": -0.42, "HSE06-D3(BJ)": -0.45, "rev-vdW-DF2": -0.46, "RPBE": -0.24, "ωB97M-V on a cluster": -0.43}, "agreement": "The slab's 3 methods with dispersion agree on the sign, and span 0.03 eV, or 6% of r²SCAN+rVV10's value. RPBE, without dispersion, has the same sign as r²SCAN+rVV10.", "zero_point_term_to_add_eV": {"r²SCAN+rVV10": 0.1}}, {"quantity": "reaction energy", "definition": "The energy of the path's end less that of the reactants apart. It's negative where the step releases energy. The product is the minimum in which this path ends, and may not be the lowest.", "eV": {"r²SCAN+rVV10": -0.74, "CCSD(T) on a cluster": -0.72, "HSE06-D3(BJ)": -0.57, "rev-vdW-DF2": -0.61, "RPBE": -0.2, "ωB97M-V on a cluster": -0.8}, "agreement": "The slab's 3 methods with dispersion agree on the sign, and span 0.17 eV, or 23% of r²SCAN+rVV10's value. RPBE, without dispersion, has the same sign as r²SCAN+rVV10.", "zero_point_term_to_add_eV": {"r²SCAN+rVV10": 0.01}}, {"quantity": "reaction energy to the lowest product found", "definition": "The same equation's energy, to the lowest product of a separate search over sites and conformers, which a learned potential proposed and DFT relaxed. No path to that product was calculated. This case's series take this value. Its route or site: directly. In it Si45 is bonded to H78, Si30, Si54 and Si48; Si46 is bonded to O77, O74, O72 and Si43; O77 is bonded to H79 and Si46; H78 is bonded to Si45.", "eV": {"r²SCAN+rVV10": -0.8, "HSE06-D3(BJ)": -0.63, "rev-vdW-DF2": -0.66, "RPBE": -0.27}, "agreement": "The slab's 3 methods with dispersion agree on the sign, and span 0.17 eV, or 21% of r²SCAN+rVV10's value. RPBE, without dispersion, has the same sign as r²SCAN+rVV10."}], "rate_constants": {"about": "log₁₀ of rates in s⁻¹ over one saddle at one site, by harmonic transition-state theory. Each takes its method's energies, and r²SCAN+rVV10's quantum vibrations of the atoms that the zero-point terms cover, with those under 50 cm⁻¹ raised to that. The spread is that of the methods with dispersion. It isn't the whole error, since tunnelling, other paths, anharmonic motion and the other atoms' entropy are left out. None is given where a barrier is too low for the theory, or from a molecule that the method binds by under 3kT. They haven't been checked against measurements, and aren't rates of growth or etching.", "tables": [{"of": "From the gas over the saddle. It's for a free site and an ideal gas at 1 Torr, and holds while adsorbed molecules mostly desorb again. None is given where they would mostly fill the site.", "rates": [{"celsius": 25, "log10_per_second": {"r²SCAN+rVV10": -13.0, "CCSD(T) on a cluster": -16.5, "HSE06-D3(BJ)": -13.6, "rev-vdW-DF2": -13.7, "RPBE": -21.5, "ωB97M-V on a cluster": -14.1}, "spread_in_decades": 3.5}, {"celsius": 250, "log10_per_second": {"r²SCAN+rVV10": -6.9, "CCSD(T) on a cluster": -8.9, "HSE06-D3(BJ)": -7.2, "rev-vdW-DF2": -7.3, "RPBE": -11.8, "ωB97M-V on a cluster": -7.6}, "spread_in_decades": 2.0}, {"celsius": 600, "log10_per_second": {"r²SCAN+rVV10": -3.6, "CCSD(T) on a cluster": -4.7, "HSE06-D3(BJ)": -3.8, "rev-vdW-DF2": -3.8, "RPBE": -6.5, "ωB97M-V on a cluster": -4.0}, "spread_in_decades": 1.1}]}, {"of": "From the adsorbed complex over the saddle. The molecule can desorb instead, so this doesn't rank gases by how readily they react.", "rates": [{"celsius": 25, "log10_per_second": {"r²SCAN+rVV10": -9.9, "CCSD(T) on a cluster": -12.3, "HSE06-D3(BJ)": -10.0, "rev-vdW-DF2": -10.2, "RPBE": -14.3, "ωB97M-V on a cluster": -10.1}, "spread_in_decades": 2.4}, {"celsius": 250, "log10_per_second": {"r²SCAN+rVV10": -0.8, "CCSD(T) on a cluster": -2.2, "HSE06-D3(BJ)": -0.9, "rev-vdW-DF2": -1.0, "RPBE": -3.3, "ωB97M-V on a cluster": -1.0}, "spread_in_decades": 1.4}, {"celsius": 600, "log10_per_second": {"r²SCAN+rVV10": 4.0, "CCSD(T) on a cluster": 3.1, "HSE06-D3(BJ)": 3.9, "rev-vdW-DF2": 3.8, "RPBE": null, "ωB97M-V on a cluster": 3.9}, "spread_in_decades": 0.9}]}, {"of": "Backwards from the path's end over the saddle.", "rates": [{"celsius": 25, "log10_per_second": {"r²SCAN+rVV10": -15.5, "CCSD(T) on a cluster": -18.7, "HSE06-D3(BJ)": -13.2, "rev-vdW-DF2": -13.9, "RPBE": -14.8, "ωB97M-V on a cluster": -17.7}, "spread_in_decades": 5.5}, {"celsius": 250, "log10_per_second": {"r²SCAN+rVV10": -3.9, "CCSD(T) on a cluster": -5.7, "HSE06-D3(BJ)": -2.6, "rev-vdW-DF2": -2.9, "RPBE": -3.5, "ωB97M-V on a cluster": -5.1}, "spread_in_decades": 3.1}, {"celsius": 600, "log10_per_second": {"r²SCAN+rVV10": 2.3, "CCSD(T) on a cluster": 1.2, "HSE06-D3(BJ)": 3.1, "rev-vdW-DF2": 2.8, "RPBE": 2.5, "ωB97M-V on a cluster": 1.5}, "spread_in_decades": 1.9}]}]}, "states": {"about": "All of these are r²SCAN+rVV10's, unless a key names another method. An atom's number is its place in the cell, and a bonded neighbour is any atom within about 1.3 times the sum of the covalent radii, which at a saddle can be a mere contact. Energies count from the surface before the step, with any arriving gas far away. An imaginary wavenumber is from DFT's curvature along a direction that the optimiser's model gave, so its size is roughly a lower limit. Stiff vibrations are the harmonic ones above 1300 cm⁻¹, of the atoms around the reacting bonds alone. A slab's gap and edges are those of the whole thin slab at its k-points, surface states and underside included, so they aren't the material's own. Those points omit Γ, so they can overstate even the slab's gap, and serve only to compare states. Where a molecule has no bound empty level, its LUMO is a state of its box. The dipole is the whole cell's, and is positive where its positive end is on top. Bader's charges are left out where their basins were doubtful, and on a slab with covalent bonds between like atoms, where their signs can mislead. Hirshfeld's are on another scale, and are usually several times smaller. ", "in_order": [{"state": "the surface before the step", "is": "a minimum", "lengths_Å": {"Si46–Si45": 2.38}, "stiff_vibrations_per_cm": [2124, 2146, 3794, 3808], "bonded_neighbours_Å": {"Si45": "Si54 2.35, Si48 2.35, Si46 2.38, Si30 2.39", "Si46": "O74 1.66, O72 1.66, Si43 2.38, Si45 2.38"}, "hirshfeld_charges_e": {"Si45": 0.0, "Si46": 0.29}, "gap_eV": {"r²SCAN+rVV10": 1.48, "HSE06-D3(BJ)": 1.91}, "band_edges_from_the_vacuum_eV": {"r²SCAN+rVV10": {"highest_filled": -4.97, "lowest_empty": -3.49}, "HSE06-D3(BJ)": {"highest_filled": -5.24, "lowest_empty": -3.33}}, "dipole_e_Å": 0.07}, {"state": "the arriving gas", "is": "a molecule of H₂O", "lengths_Å": {"O77–H78": 0.96}, "stiff_vibrations_per_cm": [1629, 3778, 3882], "bonded_neighbours_Å": {"O77": "H78 0.96, H79 0.96", "H78": "O77 0.96"}, "hirshfeld_charges_e": {"O77": -0.31, "H78": 0.15}, "homo_lumo_gap_eV": {"r²SCAN+rVV10": 7.19, "HSE06-D3(BJ)": 7.95}}, {"state": "the adsorbed complex", "is": "a minimum off the path, the lowest that was found with the gas whole, which may lie at another site", "energy_eV": -0.48, "lengths_Å": {"O77–H78": 0.96, "O77–H76": 1.76, "H79–O72": 1.9}, "stiff_vibrations_per_cm": [1628, 2093, 2146, 3336, 3586, 3749, 3830], "bonded_neighbours_Å": {"O72": "H73 0.96, Si46 1.68", "H76": "O74 0.99", "O77": "H78 0.96, H79 0.97", "H78": "O77 0.96", "H79": "O77 0.97"}, "hirshfeld_charges_e": {"O72": -0.26, "H76": 0.12, "O77": -0.26, "H78": 0.17, "H79": 0.13}, "gap_eV": {"r²SCAN+rVV10": 1.49, "HSE06-D3(BJ)": 1.91}, "dipole_e_Å": 0.14}, {"state": "the path's start", "is": "a minimum", "energy_eV": -0.38, "lengths_Å": {"Si46–O77": 3.4, "Si45–H78": 4.17, "O77–H78": 0.96, "Si46–Si45": 2.38}}, {"state": "the saddle", "is": "a saddle", "energy_eV": 0.83, "lengths_Å": {"Si46–O77": 1.81, "Si45–H78": 2.12, "O77–H78": 1.03, "Si46–Si45": 3.21}, "angles_deg": {"H78–O77–Si46": 101, "Si45–Si46–O77": 68, "O77–H78–Si45": 146, "Si46–Si45–H78": 44}, "stiff_vibrations_per_cm": [1392, 2069, 2118, 2518, 3593, 3694, 3715], "bonded_neighbours_Å": {"Si45": "Si54 2.33, Si48 2.35, Si30 2.35", "Si46": "O72 1.62, O74 1.64, O77 1.81, Si43 2.39", "O77": "H79 0.97, H78 1.03, Si46 1.81", "H78": "O77 1.03"}, "hirshfeld_charges_e": {"Si45": -0.09, "Si46": 0.41, "O77": -0.12, "H78": 0.09}, "gap_eV": {"r²SCAN+rVV10": 1.18, "HSE06-D3(BJ)": 1.58}, "dipole_e_Å": -0.03}, {"state": "the path's end", "is": "a minimum", "energy_eV": -0.74, "lengths_Å": {"Si46–O77": 1.65, "Si45–H78": 1.48, "O77–H78": 2.55, "Si46–Si45": 3.7}, "stiff_vibrations_per_cm": [2149, 2159, 2237, 3729, 3800, 3800], "bonded_neighbours_Å": {"Si45": "H78 1.48, Si48 2.33, Si54 2.33, Si30 2.34", "Si46": "O74 1.64, O72 1.64, O77 1.65, Si43 2.42", "O77": "H79 0.96, Si46 1.65", "H78": "Si45 1.48"}, "hirshfeld_charges_e": {"Si45": 0.06, "Si46": 0.43, "O77": -0.28, "H78": -0.08}, "gap_eV": {"r²SCAN+rVV10": 1.5, "HSE06-D3(BJ)": 1.93}, "dipole_e_Å": 0.02}]}, "structures": {"about": "Positions in Å of the reacting groups and the atoms that hold them, with the vacuum along +z. The minima and saddles are r²SCAN+rVV10's. The slab is periodic in its plane, so two bonded atoms may be printed a cell apart.", "the path's start": "Si30 3.83 2.25 11.49; Si43 1.87 5.51 13.90; Si45 3.78 2.19 13.86; Si46 3.24 4.08 15.20; Si48 5.73 1.08 14.54; Si54 1.86 1.02 14.54; O72 2.13 3.54 16.28; O74 4.42 4.59 16.27; O77 3.83 2.53 18.17; H78 4.28 1.70 17.98; H79 4.39 3.22 17.79", "the saddle": "Si30 3.85 2.23 11.47; Si43 1.87 5.52 13.98; Si45 3.78 2.34 13.82; Si46 3.05 4.69 15.88; Si48 5.65 1.08 14.47; Si54 1.91 1.10 14.46; O72 2.16 3.68 16.79; O74 3.43 5.98 16.81; O77 4.69 3.98 16.20; H78 4.79 3.36 15.38; H79 5.43 4.61 16.26", "the path's end": "Si30 3.84 2.19 11.39; Si43 1.88 5.58 14.06; Si45 3.75 2.10 13.72; Si46 2.97 4.83 16.09; Si48 5.71 1.14 14.53; Si54 1.84 1.05 14.53; O72 2.17 3.46 16.47; O74 2.70 6.02 17.19; O77 4.55 4.45 16.31; H78 3.62 3.51 14.13; H79 5.10 5.17 16.64"}, "run_times": ["relaxations with the learned potential PET-MAD and D3(BJ), 2 runs (73 to 76 atoms): 47 to 272 s each on 8 vCPUs (AMD EPYC).", "search for the lowest product with the learned potential PET-MAD and D3(BJ), 2 runs (76 to 79 atoms): 329 to 359 s each on 16 vCPUs (AMD EPYC).", "search for the step's paths with the learned potential PET-MAD and D3(BJ) (79 atoms): 1,590 s on 16 vCPUs (AMD EPYC).", "starts for a second search with the learned potential PET-MAD and D3(BJ) (79 atoms): 314 s on 8 vCPUs (AMD EPYC).", "searches for saddles and their ends with a learned potential, and not DFT (79 atoms): 93 s on one shared H100.", "single points on a second search's paths with the learned potential PET-MAD and D3(BJ) (79 atoms): 38 s on 4 vCPUs (AMD EPYC).", "first guesses at the step's saddles with the learned potential PET-MAD and D3(BJ) (79 atoms): 230 s on 16 vCPUs (AMD EPYC).", "relaxations with a learned potential, and not DFT (79 atoms): 30 s on one shared H100.", "checks of the proposed structures with the learned potential PET-MAD and D3(BJ) (79 atoms): 14 s on 8 vCPUs (Intel Xeon).", "single points of a molecule or a capped cluster in HSE06-D3(BJ), ωB97M-V, r²SCAN+rVV10, in a triple-zeta basis, in PySCF, 5 runs (3 to 25 atoms): 12 to 320 s each on 8 vCPUs (AMD EPYC, Intel Xeon).", "CCSD(T) of a molecule or a capped cluster in a triple-zeta basis, with MP2 in a quadruple-zeta one, in PySCF, 4 runs (22 to 25 atoms): 642 to 1,236 s each on 16 vCPUs (AMD EPYC, Intel Xeon).", "CCSD(T) of a molecule or a capped cluster in a triple-zeta basis, with MP2 in a quadruple-zeta one, in PySCF (3 atoms): 6 s on 8 vCPUs (AMD EPYC)."]}